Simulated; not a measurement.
{"series": "added Cl (1/16 for each (1×1) cell), on bare fcc (100) faces of the class: metal", "what_changes": "the material, and with it the slab's cell and thickness", "about": "These values are gathered from the members' own records, and the series may have further members that aren't given here. A pair of members is compared in the methods that have both. The methods disagree on it if two put it in opposite orders, each by more than any stated margin, and it's otherwise too close to tell if one is within that margin. Signs are counted likewise. A percentage is null where the mean size is within the margin. Agreement between methods doesn't show that they're right.", "quantities": [{"quantity": "the mean energy of 1/2 Cl₂(g) → Cl(surface), in eV", "methods_and_checks": ["r²SCAN+rVV10, on the lowest structures that a search on learned potentials and DFT's relaxations found. A mean or a change counts from the starting surface. RPBE and rev-vdW-DF2 are single points on the r²SCAN+rVV10 structures and lattice, and of those only rev-vdW-DF2 has dispersion. The cell keeps the untreated lattice, so a modified layer can be strained. Energies have no zero-point, thermal or spin–orbit terms, and none is a barrier. Against measurements, r²SCAN+rVV10 overbound atoms on metals by a mean 12% of their bonds (28% for halogens), where RPBE erred by 5%, and its shifts of levels were off by 38%. Both missed our marks."], "members": [{"member": "bare Ag(100), at 0.8 per nm²", "note": "The added atoms lie on the surface, and break none of its back bonds.", "r²SCAN+rVV10": -2.17, "RPBE": -1.37, "rev-vdW-DF2": -1.78}, {"member": "bare Al(100), at 0.8 per nm²", "note": "The added atoms lie on the surface, and break none of its back bonds.", "r²SCAN+rVV10": -2.21, "RPBE": -1.75, "rev-vdW-DF2": -2.07}, {"member": "bare Au(100), at 0.7 per nm²", "note": "The added atoms lie on the surface, and break none of its back bonds.", "r²SCAN+rVV10": -1.57, "RPBE": -0.89, "rev-vdW-DF2": -1.3}, {"member": "bare Cu(100), at 1.0 per nm²", "note": "The added atoms lie on the surface, and break none of its back bonds.", "r²SCAN+rVV10": -2.48, "RPBE": -1.63, "rev-vdW-DF2": -2.07}, {"member": "bare Ir(100), at 0.9 per nm²", "note": "The added atoms lie on the surface, and break none of its back bonds.", "r²SCAN+rVV10": -2.35, "RPBE": -1.62, "rev-vdW-DF2": -2.07}, {"member": "bare Pd(100), at 0.8 per nm²", "note": "The added atoms lie on the surface, and break none of its back bonds. Its own record lists a doubt.", "r²SCAN+rVV10": -2.41, "RPBE": -1.55, "rev-vdW-DF2": -2.09}, {"member": "bare Rh(100), at 0.9 per nm²", "note": "The added atoms lie on the surface, and break none of its back bonds. Its own record lists a doubt.", "r²SCAN+rVV10": -2.75, "RPBE": -1.84, "rev-vdW-DF2": -2.4}], "agreement": {"margin": 0.03, "all methods": {"on_each_member's_sign": {"agree": 7, "disagree": 0}, "on_each_pair's_order": {"agree": 15, "disagree": 4, "too_close_to_tell": 2}}, "RPBE against r²SCAN+rVV10": {"on_each_member's_sign": {"agree": 7, "disagree": 0}, "on_each_pair's_order": {"agree": 16, "disagree": 4, "too_close_to_tell": 1}, "mean_difference": 0.756, "mean_absolute_difference_as_percent_of_the_mean_size": 33.2, "mean_absolute_difference_in_changes_between_members_as_percent_of_their_mean_size": 42.0}, "rev-vdW-DF2 against r²SCAN+rVV10": {"on_each_member's_sign": {"agree": 7, "disagree": 0}, "on_each_pair's_order": {"agree": 15, "disagree": 0, "too_close_to_tell": 6}, "mean_difference": 0.309, "mean_absolute_difference_as_percent_of_the_mean_size": 13.6, "mean_absolute_difference_in_changes_between_members_as_percent_of_their_mean_size": 25.7}}}, {"quantity": "the change of the work function, in eV", "methods_and_checks": ["r²SCAN+rVV10, on the lowest structures that a search on learned potentials and DFT's relaxations found. A mean or a change counts from the starting surface. RPBE and rev-vdW-DF2 are single points on the r²SCAN+rVV10 structures and lattice, and of those only rev-vdW-DF2 has dispersion. The cell keeps the untreated lattice, so a modified layer can be strained. Energies have no zero-point, thermal or spin–orbit terms, and none is a barrier. Against measurements, r²SCAN+rVV10 overbound atoms on metals by a mean 12% of their bonds (28% for halogens), where RPBE erred by 5%, and its shifts of levels were off by 38%. Both missed our marks."], "members": [{"member": "bare Ag(100), at 0.8 per nm²", "r²SCAN+rVV10": 0.25, "RPBE": 0.26, "rev-vdW-DF2": 0.24}, {"member": "bare Al(100), at 0.8 per nm²", "r²SCAN+rVV10": 0.04, "RPBE": 0.05, "rev-vdW-DF2": 0.06}, {"member": "bare Au(100), at 0.7 per nm²", "r²SCAN+rVV10": 0.23, "RPBE": 0.23, "rev-vdW-DF2": 0.2}, {"member": "bare Cu(100), at 1.0 per nm²", "r²SCAN+rVV10": 0.09, "RPBE": 0.1, "rev-vdW-DF2": 0.09}, {"member": "bare Ir(100), at 0.9 per nm²", "r²SCAN+rVV10": -0.08, "RPBE": -0.07, "rev-vdW-DF2": -0.08}, {"member": "bare Pd(100), at 0.8 per nm²", "note": "Its own record lists a doubt.", "r²SCAN+rVV10": 0.07, "RPBE": 0.05, "rev-vdW-DF2": 0.02}, {"member": "bare Rh(100), at 0.9 per nm²", "note": "Its own record lists a doubt.", "r²SCAN+rVV10": -0.04, "RPBE": -0.04, "rev-vdW-DF2": -0.07}], "agreement": {"margin": 0.03, "all methods": {"on_each_member's_sign": {"agree": 6, "disagree": 0, "too_close_to_tell": 1}, "on_each_pair's_order": {"agree": 16, "disagree": 0, "too_close_to_tell": 5}}, "RPBE against r²SCAN+rVV10": {"on_each_member's_sign": {"agree": 7, "disagree": 0}, "on_each_pair's_order": {"agree": 17, "disagree": 0, "too_close_to_tell": 4}, "mean_difference": 0.00286, "mean_absolute_difference_as_percent_of_the_mean_size": 7.5, "mean_absolute_difference_in_changes_between_members_as_percent_of_their_mean_size": 7.6}, "rev-vdW-DF2 against r²SCAN+rVV10": {"on_each_member's_sign": {"agree": 6, "disagree": 0, "too_close_to_tell": 1}, "on_each_pair's_order": {"agree": 16, "disagree": 0, "too_close_to_tell": 5}, "mean_difference": -0.0143, "mean_absolute_difference_as_percent_of_the_mean_size": 17.5, "mean_absolute_difference_in_changes_between_members_as_percent_of_their_mean_size": 19.0}}}]}